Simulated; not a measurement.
{"series": "Core levels after adsorption of the methylaluminium chlorides on bare cubic TaN(100), distorted", "what_changes": "the number of Cl", "about": "These values are gathered from the members' own records, and the series may have further members that aren't given here. A pair of members is compared in the methods that have both. The methods disagree on it if two put it in opposite orders, each by more than any stated margin, and it's otherwise too close to tell if one is within that margin. Signs are counted likewise. A percentage is null where the mean size is within the margin. Agreement between methods doesn't show that they're right.", "quantities": [{"quantity": "Al 2p3/2 binding energy from the Fermi level, in eV", "methods_and_checks": ["Plane-wave PAW DFT in VASP 6.6.1, as the difference of total energies with and without a core hole, corrected on a surface for the hole's periodic images. Each functional takes the same structure, which r²SCAN+rVV10 in our DFT code relaxed, mostly from a learned potential's proposal. Each element's binding energies are tied to one measured line, so the functionals' agreement on their size shows little, and it's their changes between members that test them. The runs have a frozen core, and on our test molecules r²SCAN's 2p shifts of Al, Si, P and S were on average 6 to 7% larger than all-electron PySCF's, by up to 0.6 eV, and some metals' were off by as large a share or more. A small shift whose initial- and final-state parts nearly cancel can be off by a larger one. A member with unlike atoms of an element gives the sort that its note names. Unless the quantity names an element, that atom can be of another element from one member to the next, as the one that binds comes first. Outside metals each face has its own zero, its vacuum level, so a change of binding energy between faces includes that of their potentials, and spectra wouldn't show it as it stands. Members can differ in their site and coverage, and their own records have the known errors."], "members": [{"member": "AlMe3", "note": "2p3/2 of Al in AlMe3, bonded to 3 C, and to N of the surface; its own record has a doubt; its sort is unchecked against measurements. Here the slab is probably too thin or too distorted, so Ta's lines may be off by 0.8 eV, which can be most of a shift, and others are less sure.", "r²SCAN": 73.9, "RPBE": 73.84, "PBEsol": 73.67}, {"member": "AlMe2Cl", "note": "2p3/2 of Al in AlMe2Cl, bonded to 2 C and Cl, and to N of the surface; its own record has a doubt; its sort is unchecked against measurements. Here the slab is probably too thin or too distorted, so Ta's lines may be off by 0.8 eV, which can be most of a shift, and others are less sure.", "r²SCAN": 74.23, "RPBE": 74.16, "PBEsol": 73.99}, {"member": "AlCl3", "note": "2p3/2 of Al in AlCl3, bonded to 3 Cl, and to N of the surface; its own record has a doubt; its sort is unchecked against measurements. Here the slab is probably too thin or too distorted, so Ta's lines may be off by 0.8 eV, which can be most of a shift, and others are less sure.", "r²SCAN": 75.48, "RPBE": 75.29, "PBEsol": 75.12}], "agreement": {"margin": 0.1, "all methods": {"on_each_member's_sign": {"agree": 3, "disagree": 0}, "on_each_pair's_order": {"agree": 3, "disagree": 0}}, "RPBE against r²SCAN": {"on_each_member's_sign": {"agree": 3, "disagree": 0}, "on_each_pair's_order": {"agree": 3, "disagree": 0}, "mean_difference": -0.107, "mean_absolute_difference_as_percent_of_the_mean_size": 0.1, "mean_absolute_difference_in_changes_between_members_as_percent_of_their_mean_size": 8.2}, "PBEsol against r²SCAN": {"on_each_member's_sign": {"agree": 3, "disagree": 0}, "on_each_pair's_order": {"agree": 3, "disagree": 0}, "mean_difference": -0.277, "mean_absolute_difference_as_percent_of_the_mean_size": 0.4, "mean_absolute_difference_in_changes_between_members_as_percent_of_their_mean_size": 8.2}}}, {"quantity": "shift of the named atom's line from the free molecule's, in eV", "methods_and_checks": ["Plane-wave PAW DFT in VASP 6.6.1, as the difference of total energies with and without a core hole, corrected on a surface for the hole's periodic images. Each functional takes the same structure, which r²SCAN+rVV10 in our DFT code relaxed, mostly from a learned potential's proposal. Each element's binding energies are tied to one measured line, so the functionals' agreement on their size shows little, and it's their changes between members that test them. The runs have a frozen core, and on our test molecules r²SCAN's 2p shifts of Al, Si, P and S were on average 6 to 7% larger than all-electron PySCF's, by up to 0.6 eV, and some metals' were off by as large a share or more. A small shift whose initial- and final-state parts nearly cancel can be off by a larger one. A member with unlike atoms of an element gives the sort that its note names. Unless the quantity names an element, that atom can be of another element from one member to the next, as the one that binds comes first. Outside metals each face has its own zero, its vacuum level, so a change of binding energy between faces includes that of their potentials, and spectra wouldn't show it as it stands. Members can differ in their site and coverage, and their own records have the known errors."], "members": [{"member": "AlMe3", "note": "2p3/2 of Al in AlMe3, bonded to 3 C, and to N of the surface; counted from free AlMe3's Al bonded to 3 C; its own record has a doubt; its sort is unchecked against measurements. Here the slab is probably too thin or too distorted, so Ta's lines may be off by 0.8 eV, which can be most of a shift, and others are less sure.", "r²SCAN": -2.16, "RPBE": -2.26, "PBEsol": -2.15}, {"member": "AlMe2Cl", "note": "2p3/2 of Al in AlMe2Cl, bonded to 2 C and Cl, and to N of the surface; counted from free AlMe2Cl's Al bonded to 2 C and Cl; its own record has a doubt; its sort is unchecked against measurements. Here the slab is probably too thin or too distorted, so Ta's lines may be off by 0.8 eV, which can be most of a shift, and others are less sure.", "r²SCAN": -2.94, "RPBE": -3.0, "PBEsol": -2.89}, {"member": "AlCl3", "note": "2p3/2 of Al in AlCl3, bonded to 3 Cl, and to N of the surface; counted from free AlCl3's Al bonded to 3 Cl; its own record has a doubt; its sort is unchecked against measurements. Here the slab is probably too thin or too distorted, so Ta's lines may be off by 0.8 eV, which can be most of a shift, and others are less sure.", "r²SCAN": -3.88, "RPBE": -3.92, "PBEsol": -3.79}], "agreement": {"margin": 0.1, "all methods": {"on_each_member's_sign": {"agree": 3, "disagree": 0}, "on_each_pair's_order": {"agree": 3, "disagree": 0}}, "RPBE against r²SCAN": {"on_each_member's_sign": {"agree": 3, "disagree": 0}, "on_each_pair's_order": {"agree": 3, "disagree": 0}, "mean_difference": -0.0667, "mean_absolute_difference_as_percent_of_the_mean_size": 2.2, "mean_absolute_difference_in_changes_between_members_as_percent_of_their_mean_size": 3.5}, "PBEsol against r²SCAN": {"on_each_member's_sign": {"agree": 3, "disagree": 0}, "on_each_pair's_order": {"agree": 3, "disagree": 0}, "mean_difference": 0.05, "mean_absolute_difference_as_percent_of_the_mean_size": 1.7, "mean_absolute_difference_in_changes_between_members_as_percent_of_their_mean_size": 4.7}}}, {"quantity": "C 1s binding energy from the Fermi level, in eV", "methods_and_checks": ["Plane-wave PAW DFT in VASP 6.6.1, as the difference of total energies with and without a core hole, corrected on a surface for the hole's periodic images. Each functional takes the same structure, which r²SCAN+rVV10 in our DFT code relaxed, mostly from a learned potential's proposal. Each element's binding energies are tied to one measured line, so the functionals' agreement on their size shows little, and it's their changes between members that test them. The runs have a frozen core, and on our test molecules r²SCAN's 2p shifts of Al, Si, P and S were on average 6 to 7% larger than all-electron PySCF's, by up to 0.6 eV, and some metals' were off by as large a share or more. A small shift whose initial- and final-state parts nearly cancel can be off by a larger one. A member with unlike atoms of an element gives the sort that its note names. Unless the quantity names an element, that atom can be of another element from one member to the next, as the one that binds comes first. Outside metals each face has its own zero, its vacuum level, so a change of binding energy between faces includes that of their potentials, and spectra wouldn't show it as it stands. Members can differ in their site and coverage, and their own records have the known errors."], "members": [{"member": "AlMe3", "note": "1s of C in AlMe3, bonded to 3 H and Al, and to Ta of the surface; its own record has a doubt; its sort is unchecked against measurements. Here the slab is probably too thin or too distorted, so Ta's lines may be off by 0.8 eV, which can be most of a shift, and others are less sure.", "r²SCAN": 284.7, "RPBE": 284.67, "PBEsol": 284.64}, {"member": "AlMe2Cl", "note": "1s of C in AlMe2Cl, bonded to 3 H and Al, and to Ta of the surface; its own record has a doubt; its sort is unchecked against measurements. Here the slab is probably too thin or too distorted, so Ta's lines may be off by 0.8 eV, which can be most of a shift, and others are less sure.", "r²SCAN": 284.65, "RPBE": 284.63, "PBEsol": 284.59}], "agreement": {"margin": 0.1, "all methods": {"on_each_member's_sign": {"agree": 2, "disagree": 0}, "on_each_pair's_order": {"agree": 0, "disagree": 0, "too_close_to_tell": 1}}, "RPBE against r²SCAN": {"on_each_member's_sign": {"agree": 2, "disagree": 0}, "on_each_pair's_order": {"agree": 0, "disagree": 0, "too_close_to_tell": 1}, "mean_difference": -0.025, "mean_absolute_difference_as_percent_of_the_mean_size": 0.0, "mean_absolute_difference_in_changes_between_members_as_percent_of_their_mean_size": null}, "PBEsol against r²SCAN": {"on_each_member's_sign": {"agree": 2, "disagree": 0}, "on_each_pair's_order": {"agree": 0, "disagree": 0, "too_close_to_tell": 1}, "mean_difference": -0.06, "mean_absolute_difference_as_percent_of_the_mean_size": 0.0, "mean_absolute_difference_in_changes_between_members_as_percent_of_their_mean_size": null}}}, {"quantity": "shift from the substrate's own line, of a surface atom that the species has changed, in eV", "methods_and_checks": ["Plane-wave PAW DFT in VASP 6.6.1, as the difference of total energies with and without a core hole, corrected on a surface for the hole's periodic images. Each functional takes the same structure, which r²SCAN+rVV10 in our DFT code relaxed, mostly from a learned potential's proposal. Each element's binding energies are tied to one measured line, so the functionals' agreement on their size shows little, and it's their changes between members that test them. The runs have a frozen core, and on our test molecules r²SCAN's 2p shifts of Al, Si, P and S were on average 6 to 7% larger than all-electron PySCF's, by up to 0.6 eV, and some metals' were off by as large a share or more. A small shift whose initial- and final-state parts nearly cancel can be off by a larger one. A member with unlike atoms of an element gives the sort that its note names. Unless the quantity names an element, that atom can be of another element from one member to the next, as the one that binds comes first. Outside metals each face has its own zero, its vacuum level, so a change of binding energy between faces includes that of their potentials, and spectra wouldn't show it as it stands. Members can differ in their site and coverage, and their own records have the known errors."], "members": [{"member": "AlMe3", "note": "4f7/2 of surface Ta bonded to 5 N and H, and to C of the species; its own record has a doubt; its sort is unchecked against measurements. Here the slab is probably too thin or too distorted, so Ta's lines may be off by 0.8 eV, which can be most of a shift, and others are less sure.", "r²SCAN": -0.08, "RPBE": -0.11, "PBEsol": -0.12}, {"member": "AlMe2Cl", "note": "4f7/2 of surface Ta bonded to 5 N, and to C of the species; its own record has a doubt; its sort is unchecked against measurements. Here the slab is probably too thin or too distorted, so Ta's lines may be off by 0.8 eV, which can be most of a shift, and others are less sure.", "r²SCAN": -0.14, "RPBE": -0.17, "PBEsol": -0.17}, {"member": "AlCl3", "note": "4f7/2 of surface Ta bonded to 5 N, and to Cl of the species; its own record has a doubt; its sort is unchecked against measurements. Here the slab is probably too thin or too distorted, so Ta's lines may be off by 0.8 eV, which can be most of a shift, and others are less sure.", "r²SCAN": -0.11, "RPBE": -0.13, "PBEsol": -0.13}], "agreement": {"margin": 0.1, "all methods": {"on_each_member's_sign": {"agree": 2, "disagree": 0, "too_close_to_tell": 1}, "on_each_pair's_order": {"agree": 0, "disagree": 0, "too_close_to_tell": 3}}, "RPBE against r²SCAN": {"on_each_member's_sign": {"agree": 2, "disagree": 0, "too_close_to_tell": 1}, "on_each_pair's_order": {"agree": 0, "disagree": 0, "too_close_to_tell": 3}, "mean_difference": -0.0267, "mean_absolute_difference_as_percent_of_the_mean_size": 24.2, "mean_absolute_difference_in_changes_between_members_as_percent_of_their_mean_size": null}, "PBEsol against r²SCAN": {"on_each_member's_sign": {"agree": 2, "disagree": 0, "too_close_to_tell": 1}, "on_each_pair's_order": {"agree": 0, "disagree": 0, "too_close_to_tell": 3}, "mean_difference": -0.03, "mean_absolute_difference_as_percent_of_the_mean_size": 27.3, "mean_absolute_difference_in_changes_between_members_as_percent_of_their_mean_size": null}}}, {"quantity": "Cl 2p3/2 binding energy from the Fermi level, in eV", "methods_and_checks": ["Plane-wave PAW DFT in VASP 6.6.1, as the difference of total energies with and without a core hole, corrected on a surface for the hole's periodic images. Each functional takes the same structure, which r²SCAN+rVV10 in our DFT code relaxed, mostly from a learned potential's proposal. Each element's binding energies are tied to one measured line, so the functionals' agreement on their size shows little, and it's their changes between members that test them. The runs have a frozen core, and on our test molecules r²SCAN's 2p shifts of Al, Si, P and S were on average 6 to 7% larger than all-electron PySCF's, by up to 0.6 eV, and some metals' were off by as large a share or more. A small shift whose initial- and final-state parts nearly cancel can be off by a larger one. A member with unlike atoms of an element gives the sort that its note names. Unless the quantity names an element, that atom can be of another element from one member to the next, as the one that binds comes first. Outside metals each face has its own zero, its vacuum level, so a change of binding energy between faces includes that of their potentials, and spectra wouldn't show it as it stands. Members can differ in their site and coverage, and their own records have the known errors."], "members": [{"member": "AlMe2Cl", "note": "2p3/2 of Cl in AlMe2Cl, bonded to Al, and to Ta of the surface; its own record has a doubt; its sort is unchecked against measurements. Here the slab is probably too thin or too distorted, so Ta's lines may be off by 0.8 eV, which can be most of a shift, and others are less sure.", "r²SCAN": 200.28, "RPBE": 200.22, "PBEsol": 200.15}, {"member": "AlCl3", "note": "2p3/2 of Cl in AlCl3, bonded to Al, and to Ta of the surface; its own record has a doubt; its sort is unchecked against measurements. Here the slab is probably too thin or too distorted, so Ta's lines may be off by 0.8 eV, which can be most of a shift, and others are less sure.", "r²SCAN": 200.54, "RPBE": 200.47, "PBEsol": 200.39}], "agreement": {"margin": 0.1, "all methods": {"on_each_member's_sign": {"agree": 2, "disagree": 0}, "on_each_pair's_order": {"agree": 1, "disagree": 0}}, "RPBE against r²SCAN": {"on_each_member's_sign": {"agree": 2, "disagree": 0}, "on_each_pair's_order": {"agree": 1, "disagree": 0}, "mean_difference": -0.065, "mean_absolute_difference_as_percent_of_the_mean_size": 0.0, "mean_absolute_difference_in_changes_between_members_as_percent_of_their_mean_size": 3.8}, "PBEsol against r²SCAN": {"on_each_member's_sign": {"agree": 2, "disagree": 0}, "on_each_pair's_order": {"agree": 1, "disagree": 0}, "mean_difference": -0.14, "mean_absolute_difference_as_percent_of_the_mean_size": 0.1, "mean_absolute_difference_in_changes_between_members_as_percent_of_their_mean_size": 7.7}}}]}